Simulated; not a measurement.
{"formula": "Ca4In2O", "space_group": "I4_1/amd", "property": "electric field gradients and quadrupole couplings", "method": {"name": "r²SCAN", "program": "dft", "known_error": "In our tests on 74 crystals, 83 quadrupole couplings of various elements lay typically 10% from the measured ones, and within 25% four times in five, though small ones can be far off."}, "notes": ["The gradients are for atoms at rest. Vzz is the tensor's principal value of largest size. A coupling is the size of eQVzz/h, for the isotope's tabulated quadrupole moment Q (Stone, IAEA, INDC(NDS)-0833, 2021). A site's number counts its element's sites in the structure's order.", "Spin–orbit coupling is left out, which can move the gradients at and beside In. In our tests it moved some heavy elements' by next to nothing, and Bi's in Bi₂Se₃ by over half."], "caution": "Some of these results are doubtful; see the notes after them.", "structure": {"origin_choice": 2, "cell": {"a": 4.921, "c": 27.595}, "sites": [["Ca", "8e", 0, 0.25, 0.1254], ["Ca", "8e", 0, 0.25, 0.7902], ["In", "8e", 0, 0.25, 0.2881], ["O", "4a", 0, 0.75, 0.125]], "relaxed_in": "r²SCAN", "starting_structure": "a calculated one, made by putting other elements into a structure from the Materials Project or the Crystallography Open Database and relaxing it with the learned potential PET-OMat"}, "values": {"sites": {"Ca1": {"Vzz_1e21_V_per_m2": -2.54, "asymmetry": 0.17, "isotope": "43Ca", "quadrupole_coupling_size_MHz": 2.5, "highest_NQR_line_MHz": 0.535}, "Ca2": {"Vzz_1e21_V_per_m2": -2.06, "asymmetry": 0.65, "isotope": "43Ca", "quadrupole_coupling_size_MHz": 2.03, "highest_NQR_line_MHz": 0.415}, "In": {"Vzz_1e21_V_per_m2": -17.1, "asymmetry": 0.04, "Vzz_axis": "at right angles to c", "isotope": "115In", "quadrupole_coupling_size_MHz": 320, "highest_NQR_line_MHz": 53.3}, "O": {"Vzz_1e21_V_per_m2": -1.25, "asymmetry": 0.0, "isotope": "17O", "quadrupole_coupling_size_MHz": 0.776, "highest_NQR_line_MHz": 0.233}}}, "ground_state": {"method": "r²SCAN", "program": "dft", "energy_above_hull_meV_per_atom": 24, "magnetic_order": "none"}, "notes_on_the_results": {"notes": ["Among the atoms of In, Vzz lies along 2 different directions.", "By Löwdin's projections, In's p orbital along the axis of Vzz holds 1.10 electrons, and the two across it 0.79 each on average. These counts move charge from anions to cations, so they compare only between sites with like neighbours, and to about 0.03 electron. In our tests such counts followed large changes of a gradient, but not always those of about 10%.", "At Ca1, Ca2 and O, a coarser mesh of k-points may change the gradient by up to a quarter, or by 0.04 × 10²¹ V/m² where it is small.", "The remaining notes are on the crystal's structure and ground state.", "The ground state's bands, in r²SCAN, touch or overlap only slightly, and that functional can close a real gap."]}, "run_times": {"this_property": ["r²SCAN single point with electric field gradients (14 atoms, 675 k-points): 7 s on 16 vCPUs (AMD EPYC).", "r²SCAN single point with electric field gradients (14 atoms, 256 k-points): 28 s on 4 vCPUs (Intel Xeon).", "r²SCAN single point (14 atoms, 256 k-points): 46 s on 4 vCPUs (Intel Xeon).", "Together these used 6.8 vCPU-minutes."]}}